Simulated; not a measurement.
{"formula": "AuNb(PO4)2", "space_group": "C2/m", "property": "electric field gradients and quadrupole couplings", "method": {"name": "r²SCAN", "program": "dft", "known_error": "These runs use's own PAW data, which differ from the ground state's."}, "notes": ["The gradients are for atoms at rest. Vzz is the tensor's principal value of largest size. A coupling is the size of eQVzz/h, for the isotope's tabulated quadrupole moment Q (Stone, IAEA, INDC(NDS)-0833, 2021). A site's number counts its element's sites in the structure's order.", "Spin–orbit coupling is left out, which can move the gradients at and beside Au. In our tests it moved some heavy elements' by next to nothing, and Bi's in Bi₂Se₃ by over half.", "The remaining notes are on the crystal's structure and ground state.", "In our tests on compounds of Rh, Ir, Pd, Pt or Au with oxygen or a halogen, the gap in r²SCAN was typically 30 to 50% narrower than HSE06's, which may itself be too wide.", "With spin–orbit coupling a gap in r²SCAN is usually too narrow, so it needn't be nearer the real one than the gap without."], "values": {"sites": {"Au": {"Vzz_1e21_V_per_m2": -31.4, "asymmetry": 0.16, "Vzz_axis": "towards a neighbouring O", "isotope": "197Au", "quadrupole_coupling_size_MHz": 415, "highest_NQR_line_MHz": 208}, "Nb": {"Vzz_1e21_V_per_m2": 2.53, "asymmetry": 0.28, "isotope": "93Nb", "quadrupole_coupling_size_MHz": 19.6, "highest_NQR_line_MHz": 3.24}, "P": {"Vzz_1e21_V_per_m2": -4.02, "asymmetry": 0.41}, "O1": {"Vzz_1e21_V_per_m2": 9.32, "asymmetry": 0.02, "isotope": "17O", "quadrupole_coupling_size_MHz": 5.77, "highest_NQR_line_MHz": 1.73}, "O2": {"Vzz_1e21_V_per_m2": 10.5, "asymmetry": 0.52, "isotope": "17O", "quadrupole_coupling_size_MHz": 6.51, "highest_NQR_line_MHz": 1.86}, "O3": {"Vzz_1e21_V_per_m2": 9.4, "asymmetry": 0.04, "isotope": "17O", "quadrupole_coupling_size_MHz": 5.82, "highest_NQR_line_MHz": 1.75}}}, "structure": {"cell": {"a": 8.915, "b": 5.263, "c": 8.488, "beta": 103.99}, "sites": [["Au", "2a", 0, 0, 0], ["Nb", "2c", 0, 0, 0.5], ["P", "4i", 0.2963, 0, 0.2965], ["O", "4i", 0.1764, 0, 0.4017], ["O", "4i", 0.2245, 0, 0.118], ["O", "8j", 0.0998, 0.2649, 0.6534]], "relaxed_in": "r²SCAN", "starting_structure": "a calculated one from the Alexandria database"}, "ground_state": {"method": "r²SCAN", "program": "dft", "energy_above_hull_meV_per_atom": 30, "magnetic_order": "none"}, "notes_on_the_results": {"notes": ["By Löwdin's projections in the DFT code, Au's d orbitals hold 9.59 electrons, and dxy + dx²−y² − (dxz + dyz)/2 − dz² is +0.39, with z along the axis of Vzz. These counts move charge from anions to cations, so they compare only between sites with like neighbours, and to about 0.03 electron. A positive imbalance makes Vzz more positive, but uneven p orbitals, which aren't counted, often outweigh it.", "The gradient at Au is less sure than the known error says. Those of linear gold(I) were 11 to 38% too small, and those of square-planar gold(III) up to 1.9 mm/s off, most of all where the measured one is near zero."]}, "run_times": {"this_property": ["r²SCAN single point with electric field gradients (12 atoms, 196 k-points): 27 s on 4 vCPUs (Intel Xeon).", "r²SCAN single point (12 atoms, 196 k-points): 19 s on 4 vCPUs (AMD EPYC).", "Together these used 3.1 vCPU-minutes."]}}